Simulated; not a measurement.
{"material": "amorphous Zr₀.₇Al₀.₃O₁.₃₅N₀.₃₄ on GaN", "family": "amorphous insulators on GaN and silicon carbide", "design": {"channel": "GaN", "host": "Zr", "guest": "Al", "share": 0.3, "nitrogen": 0.2}, "what": "one periodic stack of amorphous Zr₀.₇Al₀.₃O₁.₃₅N₀.₃₄ and GaN(0001), with two interfaces", "formula": "Al13Ga120Zr30H18N137O63", "method": "Quenched from the melt with the learned potential PET-MAD, and partly relaxed in r²SCAN with the channel's inner planes held. The barriers use this stack's line-up, HSE06 edges for the channel, and dielectric-dependent PBE0 edges for the vibrating glass. The channel is two mirrored halves, whose backs are capped with hydrogen and face each other across a gap.", "check_against_measurements": {"summary": "Barriers for holes were compared with 18 photoemission values from three groups, mostly of simple oxides on GaN. A change of insulator within one group's values was 0.63 eV off, against 1.03 eV for predicting no change, but among the metal oxides alone it was hardly better than predicting no change. Barriers for electrons failed the same check (1.6 eV off, no better than no change), and oxynitrides, the interface's own dipole and the other properties are unchecked.", "properties": {"barrier for holes": {"bar": "missed, with an error in a change of 0.63 eV, where 0.5 was allowed and predicting no change gives 1.03", "least_change_taken_as_resolved": "0.65 eV"}}, "failed": {"barrier for electrons": "an error in a change of 1.63 eV, against a bar of 0.50 and 1.60 for predicting no change"}}, "known_limit": "Against 12 measured cases on GaN and SiC, ten of this method's conduction edges were within about 0.8 eV, as often high as low. MgO's was about 3 eV too low, and that of an oxide of Al and Ti 1.5 eV too high. So a change in the barrier for electrons between insulators was no better than predicting none.", "caveats": ["By our own rule, a cell is partly crystallised if its cations' strongest Bragg peak is over half a perfect crystal's. Glassy ones have 0.15 to 0.4 of it, and some lie between.", "The hybrid's gaps of these glasses can miss those of real films by about 2 eV either way. Silica's is 9.9 eV against a measured 8.9 (Afanas'ev and Stesmans, 2000), and MgO's barriers on GaN are 2.3 eV for holes and 0.1 for electrons, against a measured 1.2 and 2.8 (Supardan and colleagues, 2019)."], "against_photoemission": "This very pair wasn't compared. In the check's ZrO₂ on GaN, the insulator's conduction edge over the channel's valence edge is 0.32 eV below one group's measured value, and the barrier for holes is 0.75 eV above one group's measured value. Nitrogen moves the valence edge, and this design may miss by another amount.", "quench_ps": 13.8, "partly_crystallised": false, "strongest_bragg_peak_of_the_cations": 0.221, "barriers_ev": {"electrons": 1.455, "holes": -0.126}, "r2scan_gap_at_one_k_point_ev": 1.402, "largest_force_left_ev_angstrom": 0.111, "structure_from_learned_potential": {"lattice_angstrom": [[9.567, 5.524, 0.0], [-9.567, 5.524, 0.0], [0.0, 0.0, 46.428]], "sites_fractional": [["Ga", 0.9992, 0.5028, 0.6035], ["Ga", 0.1628, 0.8354, 0.6043], ["Ga", 0.9996, 0.0049, 0.6059], ["Ga", 0.1649, 0.3347, 0.6003], ["Ga", 0.3297, 0.6715, 0.6047], ["Ga", 0.3332, 0.1692, 0.6022], ["Ga", 0.4991, 0.5032, 0.6041], ["Ga", 0.6676, 0.8393, 0.6047], ["Ga", 0.4956, 0.0015, 0.6042], ["Ga", 0.6604, 0.3321, 0.6032], ["Ga", 0.8355, 0.6744, 0.606], ["Ga", 0.8286, 0.1692, 0.6049], ["N", 0.1642, 0.6708, 0.5896], ["N", 0.3297, 0.0011, 0.5902], ["N", 0.1648, 0.1672, 0.5896], ["N", 0.3337, 0.5049, 0.5904], ["N", 0.4988, 0.8355, 0.5914], ["N", 0.4984, 0.3371, 0.5897], ["N", 0.6668, 0.6707, 0.5912], ["N", 0.834, 0.0051, 0.5911], ["N", 0.6636, 0.168, 0.5902], ["N", 0.8291, 0.5024, 0.5914], ["N", 0.998, 0.839, 0.5906], ["N", 0.9954, 0.3328, 0.5898], ["Ga", 0.1665, 0.6674, 0.5481], ["Ga", 0.3326, 0.9994, 0.5482], ["Ga", 0.1657, 0.1655, 0.5478], ["Ga", 0.3343, 0.5015, 0.5482], ["Ga", 0.5, 0.8334, 0.5488], ["Ga", 0.5001, 0.3342, 0.5479], ["Ga", 0.6674, 0.6674, 0.5489], ["Ga", 0.834, 0.0008, 0.5488], ["Ga", 0.6666, 0.1667, 0.5483], ["Ga", 0.833, 0.5009, 0.5488], ["Ga", 0.9996, 0.834, 0.5487], ["Ga", 0.9984, 0.3329, 0.5479], ["N", 0.0, 0.5, 0.5346], ["N", 0.1667, 0.8333, 0.5346], ["N", 0.0, 0.0, 0.5346], ["N", 0.1667, 0.3333, 0.5346], ["N", 0.3333, 0.6667, 0.5346], ["N", 0.3333, 0.1667, 0.5346], ["N", 0.5, 0.5, 0.5346], ["N", 0.6667, 0.8333, 0.5346], ["N", 0.5, 0.0, 0.5346], ["N", 0.6667, 0.3333, 0.5346], ["N", 0.8333, 0.6667, 0.5346], ["N", 0.8333, 0.1667, 0.5346], ["Ga", 0.0, 0.5, 0.4924], ["Ga", 0.1667, 0.8333, 0.4924], ["Ga", 0.0, 0.0, 0.4924], ["Ga", 0.1667, 0.3333, 0.4924], ["Ga", 0.3333, 0.6667, 0.4924], ["Ga", 0.3333, 0.1667, 0.4924], ["Ga", 0.5, 0.5, 0.4924], ["Ga", 0.6667, 0.8333, 0.4924], ["Ga", 0.5, 0.0, 0.4924], ["Ga", 0.6667, 0.3333, 0.4924], ["Ga", 0.8333, 0.6667, 0.4924], ["Ga", 0.8333, 0.1667, 0.4924], ["N", 0.1667, 0.6667, 0.4787], ["N", 0.3333, 1.0, 0.4787], ["N", 0.1667, 0.1667, 0.4787], ["N", 0.3333, 0.5, 0.4787], ["N", 0.5, 0.8333, 0.4787], ["N", 0.5, 0.3333, 0.4787], ["N", 0.6667, 0.6667, 0.4787], ["N", 0.8333, 1.0, 0.4787], ["N", 0.6667, 0.1667, 0.4787], ["N", 0.8333, 0.5, 0.4787], ["N", 0.0, 0.8333, 0.4787], ["N", 1.0, 0.3333, 0.4787], ["Ga", 0.1667, 0.6667, 0.4365], ["Ga", 0.3333, 1.0, 0.4365], ["Ga", 0.1667, 0.1667, 0.4365], ["Ga", 0.3333, 0.5, 0.4365], ["Ga", 0.5, 0.8333, 0.4365], ["Ga", 0.5, 0.3333, 0.4365], ["Ga", 0.6667, 0.6667, 0.4365], ["Ga", 0.8333, 1.0, 0.4365], ["Ga", 0.6667, 0.1667, 0.4365], ["Ga", 0.8333, 0.5, 0.4365], ["Ga", 0.0, 0.8333, 0.4365], ["Ga", 1.0, 0.3333, 0.4365], ["N", 0.0, 0.5, 0.4227], ["N", 0.1667, 0.8333, 0.4227], ["N", 0.0, 0.0, 0.4227], ["N", 0.1667, 0.3333, 0.4227], ["N", 0.3333, 0.6667, 0.4227], ["N", 0.3333, 0.1667, 0.4227], ["N", 0.5, 0.5, 0.4227], ["N", 0.6667, 0.8333, 0.4227], ["N", 0.5, 0.0, 0.4227], ["N", 0.6667, 0.3333, 0.4227], ["N", 0.8333, 0.6667, 0.4227], ["N", 0.8333, 0.1667, 0.4227], ["Ga", 0.0, 0.5, 0.3806], ["Ga", 0.1667, 0.8333, 0.3806], ["Ga", 0.0, 0.0, 0.3806], ["Ga", 0.1667, 0.3333, 0.3806], ["Ga", 0.3333, 0.6667, 0.3806], ["Ga", 0.3333, 0.1667, 0.3806], ["Ga", 0.5, 0.5, 0.3806], ["Ga", 0.6667, 0.8333, 0.3806], ["Ga", 0.5, 0.0, 0.3806], ["Ga", 0.6667, 0.3333, 0.3806], ["Ga", 0.8333, 0.6667, 0.3806], ["Ga", 0.8333, 0.1667, 0.3806], ["N", 0.1667, 0.6667, 0.3668], ["N", 0.3333, 1.0, 0.3668], ["N", 0.1667, 0.1667, 0.3668], ["N", 0.3333, 0.5, 0.3668], ["N", 0.5, 0.8333, 0.3668], ["N", 0.5, 0.3333, 0.3668], ["N", 0.6667, 0.6667, 0.3668], ["N", 0.8333, 1.0, 0.3668], ["N", 0.6667, 0.1667, 0.3668], ["N", 0.8333, 0.5, 0.3668], ["N", 0.0, 0.8333, 0.3668], ["N", 1.0, 0.3333, 0.3668], ["H", 0.3333, 1.0, 0.3448], ["H", 0.1667, 0.1667, 0.3448], ["H", 0.3333, 0.5, 0.3448], ["H", 0.5, 0.8333, 0.3448], ["H", 0.6667, 0.6667, 0.3448], ["H", 0.6667, 0.1667, 0.3448], ["H", 0.8333, 0.5, 0.3448], ["H", 0.0, 0.8333, 0.3448], ["H", 1.0, 0.3333, 0.3448], ["Ga", 0.0061, 0.506, 0.0015], ["Ga", 0.1705, 0.8365, 0.0075], ["Ga", 0.9969, 0.0015, 0.001], ["Ga", 0.1645, 0.3421, 0.9975], ["Ga", 0.3424, 0.6761, 0.9998], ["Ga", 0.3311, 0.1695, 0.9997], ["Ga", 0.5032, 0.503, 0.0061], ["Ga", 0.6678, 0.8391, 0.0004], ["Ga", 0.5101, 0.0055, 0.9948], ["Ga", 0.6707, 0.3348, 0.9981], ["Ga", 0.8386, 0.666, 0.9997], ["Ga", 0.8368, 0.1716, 0.9978], ["N", 0.174, 0.6715, 0.0151], ["N", 0.3396, 0.0051, 0.0124], ["N", 0.1661, 0.1735, 0.0123], ["N", 0.3353, 0.5033, 0.0131], ["N", 0.504, 0.8415, 0.0138], ["N", 0.5009, 0.334, 0.0133], ["N", 0.6715, 0.6706, 0.0132], ["N", 0.8335, 0.0036, 0.0143], ["N", 0.6693, 0.1694, 0.013], ["N", 0.8353, 0.5008, 0.0142], ["N", 0.0016, 0.8347, 0.0146], ["N", 0.002, 0.3382, 0.0142], ["Ga", 0.1674, 0.6655, 0.0572], ["Ga", 0.3373, 0.0025, 0.0559], ["Ga", 0.1666, 0.1683, 0.0553], ["Ga", 0.3316, 0.4998, 0.0562], ["Ga", 0.5007, 0.8355, 0.0556], ["Ga", 0.501, 0.3323, 0.0563], ["Ga", 0.6687, 0.6689, 0.0564], ["Ga", 0.8331, 0.0014, 0.0559], ["Ga", 0.6674, 0.1665, 0.0548], ["Ga", 0.8331, 0.4993, 0.0559], ["Ga", 0.9988, 0.8333, 0.057], ["Ga", 0.9995, 0.3327, 0.0558], ["N", 0.0, 0.5, 0.0697], ["N", 0.1667, 0.8333, 0.0697], ["N", 0.0, 0.0, 0.0697], ["N", 0.1667, 0.3333, 0.0697], ["N", 0.3333, 0.6667, 0.0697], ["N", 0.3333, 0.1667, 0.0697], ["N", 0.5, 0.5, 0.0697], ["N", 0.6667, 0.8333, 0.0697], ["N", 0.5, 0.0, 0.0697], ["N", 0.6667, 0.3333, 0.0697], ["N", 0.8333, 0.6667, 0.0697], ["N", 0.8333, 0.1667, 0.0697], ["Ga", 0.0, 0.5, 0.1119], ["Ga", 0.1667, 0.8333, 0.1119], ["Ga", 0.0, 0.0, 0.1119], ["Ga", 0.1667, 0.3333, 0.1119], ["Ga", 0.3333, 0.6667, 0.1119], ["Ga", 0.3333, 0.1667, 0.1119], ["Ga", 0.5, 0.5, 0.1119], ["Ga", 0.6667, 0.8333, 0.1119], ["Ga", 0.5, 0.0, 0.1119], ["Ga", 0.6667, 0.3333, 0.1119], ["Ga", 0.8333, 0.6667, 0.1119], ["Ga", 0.8333, 0.1667, 0.1119], ["N", 0.1667, 0.6667, 0.1257], ["N", 0.3333, 1.0, 0.1257], ["N", 0.1667, 0.1667, 0.1257], ["N", 0.3333, 0.5, 0.1257], ["N", 0.5, 0.8333, 0.1257], ["N", 0.5, 0.3333, 0.1257], ["N", 0.6667, 0.6667, 0.1257], ["N", 0.8333, 1.0, 0.1257], ["N", 0.6667, 0.1667, 0.1257], ["N", 0.8333, 0.5, 0.1257], ["N", 0.0, 0.8333, 0.1257], ["N", 1.0, 0.3333, 0.1257], ["Ga", 0.1667, 0.6667, 0.1678], ["Ga", 0.3333, 1.0, 0.1678], ["Ga", 0.1667, 0.1667, 0.1678], ["Ga", 0.3333, 0.5, 0.1678], ["Ga", 0.5, 0.8333, 0.1678], ["Ga", 0.5, 0.3333, 0.1678], ["Ga", 0.6667, 0.6667, 0.1678], ["Ga", 0.8333, 1.0, 0.1678], ["Ga", 0.6667, 0.1667, 0.1678], ["Ga", 0.8333, 0.5, 0.1678], ["Ga", 0.0, 0.8333, 0.1678], ["Ga", 1.0, 0.3333, 0.1678], ["N", 0.0, 0.5, 0.1816], ["N", 0.1667, 0.8333, 0.1816], ["N", 0.0, 0.0, 0.1816], ["N", 0.1667, 0.3333, 0.1816], ["N", 0.3333, 0.6667, 0.1816], ["N", 0.3333, 0.1667, 0.1816], ["N", 0.5, 0.5, 0.1816], ["N", 0.6667, 0.8333, 0.1816], ["N", 0.5, 0.0, 0.1816], ["N", 0.6667, 0.3333, 0.1816], ["N", 0.8333, 0.6667, 0.1816], ["N", 0.8333, 0.1667, 0.1816], ["Ga", 0.0, 0.5, 0.2238], ["Ga", 0.1667, 0.8333, 0.2238], ["Ga", 0.0, 0.0, 0.2238], ["Ga", 0.1667, 0.3333, 0.2238], ["Ga", 0.3333, 0.6667, 0.2238], ["Ga", 0.3333, 0.1667, 0.2238], ["Ga", 0.5, 0.5, 0.2238], ["Ga", 0.6667, 0.8333, 0.2238], ["Ga", 0.5, 0.0, 0.2238], ["Ga", 0.6667, 0.3333, 0.2238], ["Ga", 0.8333, 0.6667, 0.2238], ["Ga", 0.8333, 0.1667, 0.2238], ["N", 0.1667, 0.6667, 0.2375], ["N", 0.3333, 1.0, 0.2375], ["N", 0.1667, 0.1667, 0.2375], ["N", 0.3333, 0.5, 0.2375], ["N", 0.5, 0.8333, 0.2375], ["N", 0.5, 0.3333, 0.2375], ["N", 0.6667, 0.6667, 0.2375], ["N", 0.8333, 1.0, 0.2375], ["N", 0.6667, 0.1667, 0.2375], ["N", 0.8333, 0.5, 0.2375], ["N", 0.0, 0.8333, 0.2375], ["N", 1.0, 0.3333, 0.2375], ["H", 0.3333, 1.0, 0.2595], ["H", 0.1667, 0.1667, 0.2595], ["H", 0.3333, 0.5, 0.2595], ["H", 0.5, 0.8333, 0.2595], ["H", 0.6667, 0.6667, 0.2595], ["H", 0.6667, 0.1667, 0.2595], ["H", 0.8333, 0.5, 0.2595], ["H", 0.0, 0.8333, 0.2595], ["H", 1.0, 0.3333, 0.2595], ["Al", 0.5989, 0.9155, 0.935], ["Al", 0.543, 0.5728, 0.8226], ["O", 0.5859, 0.7158, 0.7995], ["O", 0.3961, 0.6258, 0.7485], ["O", 0.3529, 0.6848, 0.961], ["N", 0.0192, 0.0256, 0.6483], ["N", 0.369, 0.805, 0.8057], ["O", 0.9699, 0.5782, 0.6962], ["O", 0.307, 0.0629, 0.9069], ["N", 0.7837, 0.3156, 0.8349], ["Zr", 0.3906, 0.1839, 0.8704], ["Zr", 0.6235, 0.5191, 0.8946], ["O", 0.502, 0.4102, 0.7375], ["O", 0.152, 0.3789, 0.9584], ["O", 0.872, 0.431, 0.7462], ["O", 0.2926, 0.0405, 0.7724], ["O", 0.5361, 0.474, 0.7919], ["O", 0.0308, 0.5483, 0.9626], ["O", 0.6454, 0.3218, 0.6444], ["Zr", 0.3284, 0.8421, 0.8831], ["O", 0.2071, 0.5071, 0.7961], ["Al", 0.105, 0.9977, 0.7756], ["O", 0.4247, 0.3891, 0.8815], ["O", 0.7208, 0.9649, 0.8523], ["O", 0.6573, 0.8312, 0.7496], ["O", 0.3323, 0.2026, 0.6417], ["Zr", 0.9423, 0.8404, 0.7275], ["O", 0.4594, 0.9135, 0.751], ["O", 0.0679, 0.174, 0.9174], ["Zr", 0.2471, 0.8594, 0.74], ["Zr", 0.8514, 0.4825, 0.9391], ["O", 0.7961, 0.1478, 0.6454], ["O", 0.7812, 0.3211, 0.6942], ["N", 0.9861, 0.6213, 0.8545], ["O", 0.8608, 0.183, 0.9594], ["O", 0.6661, 0.8383, 0.9609], ["Al", 0.1777, 0.1918, 0.6565], ["N", 0.1916, 0.9351, 0.8506], ["O", 0.2665, 0.261, 0.6902], ["Zr", 0.0017, 0.7859, 0.8776], ["N", 0.2327, 0.4914, 0.8971], ["O", 0.6609, 0.9981, 0.6941], ["O", 0.1655, 0.3336, 0.6413], ["O", 0.6892, 0.8474, 0.6447], ["Zr", 0.5113, 0.8205, 0.7173], ["O", 0.5674, 0.2806, 0.8978], ["N", 0.6672, 0.343, 0.9576], ["Zr", 0.1383, 0.0599, 0.9322], ["N", 0.0398, 0.044, 0.7416], ["O", 0.6554, 0.5545, 0.8469], ["N", 0.0426, 0.8101, 0.7632], ["Zr", 0.6184, 0.1355, 0.6714], ["N", 0.3294, 0.8128, 0.7039], ["O", 0.1352, 0.6446, 0.7511], ["Zr", 0.1696, 0.7187, 0.6769], ["O", 0.8586, 0.5207, 0.7938], ["Zr", 0.8485, 0.0359, 0.6728], ["Al", 0.3067, 0.6326, 0.8232], ["Al", 0.9538, 0.6142, 0.7629], ["O", 0.9841, 0.9703, 0.9625], ["O", 0.2186, 0.2105, 0.859], ["Al", 0.0098, 0.8588, 0.6633], ["O", 0.4671, 0.8398, 0.9074], ["O", 0.7733, 0.7421, 0.8885], ["O", 0.6144, 0.6021, 0.9305], ["Zr", 0.4285, 0.2706, 0.7786], ["O", 0.9811, 0.2104, 0.6979], ["N", 0.8526, 0.6868, 0.6476], ["Zr", 0.5565, 0.8825, 0.7858], ["Zr", 0.6666, 0.6814, 0.668], ["O", 0.9668, 0.3914, 0.9153], ["O", 0.1078, 0.3864, 0.7428], ["O", 0.1464, 0.6978, 0.9051], ["O", 0.4876, 0.0164, 0.6431], ["N", 0.6176, 0.0768, 0.8035], ["Zr", 0.5748, 0.6155, 0.7561], ["Al", 0.1064, 0.0456, 0.8427], ["O", 0.6072, 0.2728, 0.7633], ["Zr", 0.7733, 0.2857, 0.7899], ["Al", 0.2221, 0.55, 0.7597], ["Zr", 0.0737, 0.4983, 0.8743], ["O", 0.1649, 0.5156, 0.6905], ["O", 0.2538, 0.2889, 0.7692], ["Zr", 0.4993, 0.1744, 0.9371], ["O", 0.9584, 0.9452, 0.8637], ["N", 0.0947, 0.8534, 0.7004], ["Al", 0.9997, 0.2657, 0.9361], ["O", 0.1463, 0.8375, 0.6442], ["O", 0.0099, 0.8642, 0.9176], ["Zr", 0.6812, 0.4024, 0.7272], ["N", 0.4643, 0.0317, 0.8588], ["O", 0.8411, 0.8558, 0.6899], ["N", 0.5306, 0.0215, 0.9538], ["O", 0.2935, 0.6509, 0.6436], ["Zr", 0.4703, 0.3345, 0.6729], ["O", 0.5156, 0.2124, 0.6969], ["O", 0.5135, 0.5073, 0.6447], ["Zr", 0.1015, 0.2804, 0.8045], ["Zr", 0.354, 0.9794, 0.8187], ["Zr", 0.8093, 0.5086, 0.835], ["Al", 0.2743, 0.3981, 0.868], ["Zr", 0.8371, 0.4954, 0.6618], ["O", 0.7764, 0.617, 0.7426], ["Zr", 0.1532, 0.2372, 0.7285], ["O", 0.8182, 0.5407, 0.9012], ["O", 0.5558, 0.671, 0.7025], ["O", 0.1069, 0.368, 0.8459], ["Zr", 0.9818, 0.403, 0.7116], ["Zr", 0.7959, 0.7886, 0.9354], ["O", 0.2575, 0.6776, 0.8558], ["Al", 0.1608, 0.4812, 0.6538], ["O", 0.3832, 0.532, 0.8386], ["O", 0.3231, 0.1586, 0.9595], ["N", 0.0037, 0.4914, 0.6438], ["O", 0.9246, 0.2411, 0.7875], ["Al", 0.7942, 0.9093, 0.8779], ["O", 0.6637, 0.4943, 0.6879], ["O", 0.4216, 0.2033, 0.8202], ["N", 0.0767, 0.0823, 0.8066], ["Zr", 0.2028, 0.5681, 0.9344], ["O", 0.7513, 0.941, 0.9129], ["O", 0.8489, 0.6604, 0.9602], ["Zr", 0.666, 0.1054, 0.8461]]}, "structure_after_r2scan": {"lattice_angstrom": [[9.567, 5.524, 0.0], [-9.567, 5.524, 0.0], [0.0, 0.0, 46.428]], "sites_fractional": [["Ga", 0.9977, 0.4975, 0.6039], ["Ga", 0.1618, 0.8304, 0.6044], ["Ga", 0.9974, 0.9986, 0.6062], ["Ga", 0.1629, 0.329, 0.6006], ["Ga", 0.3278, 0.6658, 0.605], ["Ga", 0.3311, 0.1645, 0.6024], ["Ga", 0.4968, 0.4973, 0.6043], ["Ga", 0.6653, 0.833, 0.605], ["Ga", 0.4936, 0.9961, 0.6042], ["Ga", 0.6582, 0.3259, 0.6035], ["Ga", 0.8334, 0.6676, 0.6064], ["Ga", 0.8263, 0.1629, 0.6056], ["N", 0.163, 0.6661, 0.5897], ["N", 0.3284, 0.997, 0.5902], ["N", 0.1628, 0.1621, 0.5897], ["N", 0.3316, 0.4995, 0.5905], ["N", 0.4971, 0.8303, 0.5914], ["N", 0.4968, 0.332, 0.5898], ["N", 0.6648, 0.6651, 0.5913], ["N", 0.832, 0.9996, 0.5913], ["N", 0.6623, 0.1627, 0.5903], ["N", 0.8272, 0.4965, 0.5914], ["N", 0.9963, 0.8334, 0.5908], ["N", 0.9936, 0.3272, 0.5901], ["Ga", 0.1664, 0.667, 0.5483], ["Ga", 0.3325, 0.9991, 0.5483], ["Ga", 0.1655, 0.165, 0.5479], ["Ga", 0.334, 0.501, 0.5484], ["Ga", 0.4998, 0.8327, 0.549], ["Ga", 0.5, 0.3337, 0.548], ["Ga", 0.6672, 0.6668, 0.5491], ["Ga", 0.8337, 0.0003, 0.5491], ["Ga", 0.6666, 0.1662, 0.5485], ["Ga", 0.8326, 0.5002, 0.549], ["Ga", 0.9994, 0.8335, 0.5489], ["Ga", 0.9981, 0.3322, 0.5482], ["N", 0.0, 0.5, 0.5346], ["N", 0.1667, 0.8333, 0.5346], ["N", 0.0, 0.0, 0.5346], ["N", 0.1667, 0.3333, 0.5346], ["N", 0.3333, 0.6667, 0.5346], ["N", 0.3333, 0.1667, 0.5346], ["N", 0.5, 0.5, 0.5346], ["N", 0.6667, 0.8333, 0.5346], ["N", 0.5, 0.0, 0.5346], ["N", 0.6667, 0.3333, 0.5346], ["N", 0.8333, 0.6667, 0.5346], ["N", 0.8333, 0.1667, 0.5346], ["Ga", 0.0, 0.5, 0.4924], ["Ga", 0.1667, 0.8333, 0.4924], ["Ga", 0.0, 0.0, 0.4924], ["Ga", 0.1667, 0.3333, 0.4924], ["Ga", 0.3333, 0.6667, 0.4924], ["Ga", 0.3333, 0.1667, 0.4924], ["Ga", 0.5, 0.5, 0.4924], ["Ga", 0.6667, 0.8333, 0.4924], ["Ga", 0.5, 0.0, 0.4924], ["Ga", 0.6667, 0.3333, 0.4924], ["Ga", 0.8333, 0.6667, 0.4924], ["Ga", 0.8333, 0.1667, 0.4924], ["N", 0.1667, 0.6667, 0.4787], ["N", 0.3333, 1.0, 0.4787], ["N", 0.1667, 0.1667, 0.4787], ["N", 0.3333, 0.5, 0.4787], ["N", 0.5, 0.8333, 0.4787], ["N", 0.5, 0.3333, 0.4787], ["N", 0.6667, 0.6667, 0.4787], ["N", 0.8333, 1.0, 0.4787], ["N", 0.6667, 0.1667, 0.4787], ["N", 0.8333, 0.5, 0.4787], ["N", 0.0, 0.8333, 0.4787], ["N", 1.0, 0.3333, 0.4787], ["Ga", 0.1667, 0.6667, 0.4365], ["Ga", 0.3333, 1.0, 0.4365], ["Ga", 0.1667, 0.1667, 0.4365], ["Ga", 0.3333, 0.5, 0.4365], ["Ga", 0.5, 0.8333, 0.4365], ["Ga", 0.5, 0.3333, 0.4365], ["Ga", 0.6667, 0.6667, 0.4365], ["Ga", 0.8333, 1.0, 0.4365], ["Ga", 0.6667, 0.1667, 0.4365], ["Ga", 0.8333, 0.5, 0.4365], ["Ga", 0.0, 0.8333, 0.4365], ["Ga", 1.0, 0.3333, 0.4365], ["N", 0.0, 0.5, 0.4227], ["N", 0.1667, 0.8333, 0.4227], ["N", 0.0, 0.0, 0.4227], ["N", 0.1667, 0.3333, 0.4227], ["N", 0.3333, 0.6667, 0.4227], ["N", 0.3333, 0.1667, 0.4227], ["N", 0.5, 0.5, 0.4227], ["N", 0.6667, 0.8333, 0.4227], ["N", 0.5, 0.0, 0.4227], ["N", 0.6667, 0.3333, 0.4227], ["N", 0.8333, 0.6667, 0.4227], ["N", 0.8333, 0.1667, 0.4227], ["Ga", 0.0, 0.5, 0.3806], ["Ga", 0.1667, 0.8333, 0.3806], ["Ga", 0.0, 0.0, 0.3806], ["Ga", 0.1667, 0.3333, 0.3806], ["Ga", 0.3333, 0.6667, 0.3806], ["Ga", 0.3333, 0.1667, 0.3806], ["Ga", 0.5, 0.5, 0.3806], ["Ga", 0.6667, 0.8333, 0.3806], ["Ga", 0.5, 0.0, 0.3806], ["Ga", 0.6667, 0.3333, 0.3806], ["Ga", 0.8333, 0.6667, 0.3806], ["Ga", 0.8333, 0.1667, 0.3806], ["N", 0.1667, 0.6667, 0.3668], ["N", 0.3333, 1.0, 0.3668], ["N", 0.1667, 0.1667, 0.3668], ["N", 0.3333, 0.5, 0.3668], ["N", 0.5, 0.8333, 0.3668], ["N", 0.5, 0.3333, 0.3668], ["N", 0.6667, 0.6667, 0.3668], ["N", 0.8333, 1.0, 0.3668], ["N", 0.6667, 0.1667, 0.3668], ["N", 0.8333, 0.5, 0.3668], ["N", 0.0, 0.8333, 0.3668], ["N", 1.0, 0.3333, 0.3668], ["H", 0.3333, 1.0, 0.3448], ["H", 0.1667, 0.1667, 0.3448], ["H", 0.3333, 0.5, 0.3448], ["H", 0.5, 0.8333, 0.3448], ["H", 0.6667, 0.6667, 0.3448], ["H", 0.6667, 0.1667, 0.3448], ["H", 0.8333, 0.5, 0.3448], ["H", 0.0, 0.8333, 0.3448], ["H", 1.0, 0.3333, 0.3448], ["Ga", 0.0092, 0.5058, 0.0004], ["Ga", 0.1707, 0.8355, 0.0069], ["Ga", 0.9997, 0.0018, 0.0016], ["Ga", 0.1659, 0.3429, 0.9966], ["Ga", 0.3466, 0.6752, 0.9991], ["Ga", 0.3299, 0.167, 0.9987], ["Ga", 0.5042, 0.5019, 0.0052], ["Ga", 0.6703, 0.8373, 0.0014], ["Ga", 0.5092, 0.0019, 0.995], ["Ga", 0.6684, 0.33, 0.9977], ["Ga", 0.8378, 0.6636, 0.0003], ["Ga", 0.8388, 0.1717, 0.9981], ["N", 0.1773, 0.6713, 0.0143], ["N", 0.3393, 0.0042, 0.0127], ["N", 0.1684, 0.1749, 0.0125], ["N", 0.3367, 0.5028, 0.0129], ["N", 0.5055, 0.8396, 0.0143], ["N", 0.5003, 0.3322, 0.0129], ["N", 0.6718, 0.668, 0.0142], ["N", 0.8354, 0.0037, 0.0144], ["N", 0.669, 0.1661, 0.013], ["N", 0.8364, 0.4974, 0.0138], ["N", 0.0018, 0.8324, 0.015], ["N", 0.0048, 0.3391, 0.0142], ["Ga", 0.1677, 0.6654, 0.0566], ["Ga", 0.3371, 0.0024, 0.0557], ["Ga", 0.1674, 0.1692, 0.055], ["Ga", 0.3317, 0.4996, 0.0557], ["Ga", 0.5005, 0.8353, 0.0556], ["Ga", 0.5007, 0.332, 0.0558], ["Ga", 0.6683, 0.6681, 0.0565], ["Ga", 0.8333, 0.0016, 0.0559], ["Ga", 0.6673, 0.166, 0.0546], ["Ga", 0.8333, 0.4985, 0.0555], ["Ga", 0.9989, 0.833, 0.0569], ["Ga", 0.0, 0.3332, 0.0555], ["N", 0.0, 0.5, 0.0697], ["N", 0.1667, 0.8333, 0.0697], ["N", 0.0, 0.0, 0.0697], ["N", 0.1667, 0.3333, 0.0697], ["N", 0.3333, 0.6667, 0.0697], ["N", 0.3333, 0.1667, 0.0697], ["N", 0.5, 0.5, 0.0697], ["N", 0.6667, 0.8333, 0.0697], ["N", 0.5, 0.0, 0.0697], ["N", 0.6667, 0.3333, 0.0697], ["N", 0.8333, 0.6667, 0.0697], ["N", 0.8333, 0.1667, 0.0697], ["Ga", 0.0, 0.5, 0.1119], ["Ga", 0.1667, 0.8333, 0.1119], ["Ga", 0.0, 0.0, 0.1119], ["Ga", 0.1667, 0.3333, 0.1119], ["Ga", 0.3333, 0.6667, 0.1119], ["Ga", 0.3333, 0.1667, 0.1119], ["Ga", 0.5, 0.5, 0.1119], ["Ga", 0.6667, 0.8333, 0.1119], ["Ga", 0.5, 0.0, 0.1119], ["Ga", 0.6667, 0.3333, 0.1119], ["Ga", 0.8333, 0.6667, 0.1119], ["Ga", 0.8333, 0.1667, 0.1119], ["N", 0.1667, 0.6667, 0.1257], ["N", 0.3333, 1.0, 0.1257], ["N", 0.1667, 0.1667, 0.1257], ["N", 0.3333, 0.5, 0.1257], ["N", 0.5, 0.8333, 0.1257], ["N", 0.5, 0.3333, 0.1257], ["N", 0.6667, 0.6667, 0.1257], ["N", 0.8333, 1.0, 0.1257], ["N", 0.6667, 0.1667, 0.1257], ["N", 0.8333, 0.5, 0.1257], ["N", 0.0, 0.8333, 0.1257], ["N", 1.0, 0.3333, 0.1257], ["Ga", 0.1667, 0.6667, 0.1678], ["Ga", 0.3333, 1.0, 0.1678], ["Ga", 0.1667, 0.1667, 0.1678], ["Ga", 0.3333, 0.5, 0.1678], ["Ga", 0.5, 0.8333, 0.1678], ["Ga", 0.5, 0.3333, 0.1678], ["Ga", 0.6667, 0.6667, 0.1678], ["Ga", 0.8333, 1.0, 0.1678], ["Ga", 0.6667, 0.1667, 0.1678], ["Ga", 0.8333, 0.5, 0.1678], ["Ga", 0.0, 0.8333, 0.1678], ["Ga", 1.0, 0.3333, 0.1678], ["N", 0.0, 0.5, 0.1816], ["N", 0.1667, 0.8333, 0.1816], ["N", 0.0, 0.0, 0.1816], ["N", 0.1667, 0.3333, 0.1816], ["N", 0.3333, 0.6667, 0.1816], ["N", 0.3333, 0.1667, 0.1816], ["N", 0.5, 0.5, 0.1816], ["N", 0.6667, 0.8333, 0.1816], ["N", 0.5, 0.0, 0.1816], ["N", 0.6667, 0.3333, 0.1816], ["N", 0.8333, 0.6667, 0.1816], ["N", 0.8333, 0.1667, 0.1816], ["Ga", 0.0, 0.5, 0.2238], ["Ga", 0.1667, 0.8333, 0.2238], ["Ga", 0.0, 0.0, 0.2238], ["Ga", 0.1667, 0.3333, 0.2238], ["Ga", 0.3333, 0.6667, 0.2238], ["Ga", 0.3333, 0.1667, 0.2238], ["Ga", 0.5, 0.5, 0.2238], ["Ga", 0.6667, 0.8333, 0.2238], ["Ga", 0.5, 0.0, 0.2238], ["Ga", 0.6667, 0.3333, 0.2238], ["Ga", 0.8333, 0.6667, 0.2238], ["Ga", 0.8333, 0.1667, 0.2238], ["N", 0.1667, 0.6667, 0.2375], ["N", 0.3333, 1.0, 0.2375], ["N", 0.1667, 0.1667, 0.2375], ["N", 0.3333, 0.5, 0.2375], ["N", 0.5, 0.8333, 0.2375], ["N", 0.5, 0.3333, 0.2375], ["N", 0.6667, 0.6667, 0.2375], ["N", 0.8333, 1.0, 0.2375], ["N", 0.6667, 0.1667, 0.2375], ["N", 0.8333, 0.5, 0.2375], ["N", 0.0, 0.8333, 0.2375], ["N", 1.0, 0.3333, 0.2375], ["H", 0.3333, 1.0, 0.2595], ["H", 0.1667, 0.1667, 0.2595], ["H", 0.3333, 0.5, 0.2595], ["H", 0.5, 0.8333, 0.2595], ["H", 0.6667, 0.6667, 0.2595], ["H", 0.6667, 0.1667, 0.2595], ["H", 0.8333, 0.5, 0.2595], ["H", 0.0, 0.8333, 0.2595], ["H", 1.0, 0.3333, 0.2595], ["Al", 0.5364, 0.8485, 0.9383], ["Al", 0.5218, 0.5395, 0.8237], ["O", 0.5701, 0.6842, 0.8007], ["O", 0.3863, 0.5986, 0.7487], ["O", 0.3769, 0.6888, 0.9602], ["N", 0.0136, 0.0125, 0.6485], ["N", 0.358, 0.781, 0.8078], ["O", 0.961, 0.5591, 0.6968], ["O", 0.2963, 0.0417, 0.9067], ["N", 0.771, 0.2863, 0.8347], ["Zr", 0.3755, 0.1605, 0.8699], ["Zr", 0.5993, 0.4846, 0.8955], ["O", 0.4905, 0.3843, 0.7383], ["O", 0.1581, 0.3867, 0.958], ["O", 0.8682, 0.414, 0.7459], ["O", 0.2812, 0.0133, 0.7733], ["O", 0.5248, 0.4449, 0.7931], ["O", 0.0359, 0.5518, 0.9616], ["O", 0.6413, 0.3091, 0.6445], ["Zr", 0.2935, 0.8163, 0.8798], ["O", 0.197, 0.4768, 0.7967], ["Al", 0.0909, 0.9681, 0.7758], ["O", 0.3971, 0.3575, 0.8845], ["O", 0.6973, 0.9293, 0.8512], ["O", 0.6426, 0.8072, 0.7511], ["O", 0.326, 0.1914, 0.6419], ["Zr", 0.9335, 0.8121, 0.7273], ["O", 0.4464, 0.8857, 0.7525], ["O", 0.0575, 0.1635, 0.9176], ["Zr", 0.2414, 0.8352, 0.7415], ["Zr", 0.8465, 0.466, 0.9403], ["O", 0.7913, 0.1336, 0.6458], ["O", 0.7738, 0.3035, 0.6944], ["N", 0.9488, 0.58, 0.8559], ["O", 0.8694, 0.1954, 0.9602], ["O", 0.6587, 0.8208, 0.9624], ["Al", 0.1711, 0.18, 0.657], ["N", 0.1754, 0.9017, 0.8514], ["O", 0.2586, 0.2433, 0.6909], ["Zr", 0.9636, 0.7404, 0.8808], ["N", 0.2089, 0.4663, 0.8979], ["O", 0.6518, 0.9806, 0.6946], ["O", 0.1614, 0.3229, 0.6416], ["O", 0.6843, 0.8329, 0.6448], ["Zr", 0.5037, 0.8006, 0.7179], ["O", 0.5581, 0.2645, 0.8969], ["N", 0.6564, 0.3243, 0.9573], ["Zr", 0.1244, 0.0432, 0.931], ["N", 0.0305, 0.015, 0.7418], ["O", 0.627, 0.5128, 0.8484], ["N", 0.0334, 0.7816, 0.7634], ["Zr", 0.6122, 0.1199, 0.6718], ["N", 0.3215, 0.7944, 0.7048], ["O", 0.1347, 0.6213, 0.753], ["Zr", 0.1628, 0.7066, 0.6772], ["O", 0.8552, 0.4944, 0.7939], ["Zr", 0.8396, 0.0169, 0.6733], ["Al", 0.2898, 0.6039, 0.8238], ["Al", 0.9601, 0.5889, 0.7644], ["O", 0.9947, 0.9731, 0.9638], ["O", 0.1991, 0.1778, 0.8589], ["Al", 0.0053, 0.8452, 0.6631], ["O", 0.3985, 0.7796, 0.9102], ["O", 0.7457, 0.707, 0.8881], ["O", 0.5855, 0.5722, 0.9308], ["Zr", 0.42, 0.2441, 0.7784], ["O", 0.9737, 0.1881, 0.6981], ["N", 0.848, 0.6729, 0.6479], ["Zr", 0.5456, 0.8548, 0.7872], ["Zr", 0.6602, 0.6656, 0.6682], ["O", 0.9466, 0.3751, 0.9145], ["O", 0.0981, 0.3616, 0.7424], ["O", 0.115, 0.6789, 0.9035], ["O", 0.483, 0.0028, 0.6431], ["N", 0.6104, 0.0531, 0.8028], ["Zr", 0.5644, 0.5907, 0.7573], ["Al", 0.0847, 0.0072, 0.8439], ["O", 0.6023, 0.2517, 0.7633], ["Zr", 0.7685, 0.2585, 0.7893], ["Al", 0.2141, 0.5191, 0.7603], ["Zr", 0.045, 0.4658, 0.8735], ["O", 0.1576, 0.5002, 0.6907], ["O", 0.2417, 0.2589, 0.7698], ["Zr", 0.4893, 0.1534, 0.9366], ["O", 0.9351, 0.9109, 0.865], ["N", 0.0849, 0.8313, 0.6995], ["Al", 0.0061, 0.2709, 0.9358], ["O", 0.1432, 0.8269, 0.644], ["O", 0.9829, 0.8453, 0.9185], ["Zr", 0.6746, 0.3862, 0.7277], ["N", 0.4484, 0.0057, 0.8589], ["O", 0.8331, 0.8389, 0.6905], ["N", 0.5114, 0.9958, 0.954], ["O", 0.2909, 0.6402, 0.6438], ["Zr", 0.4631, 0.3194, 0.6735], ["O", 0.5081, 0.1963, 0.6967], ["O", 0.509, 0.4944, 0.6446], ["Zr", 0.0925, 0.2472, 0.8065], ["Zr", 0.3343, 0.9527, 0.8184], ["Zr", 0.7823, 0.4733, 0.8335], ["Al", 0.2502, 0.3673, 0.8696], ["Zr", 0.8319, 0.4812, 0.6623], ["O", 0.7553, 0.5967, 0.7424], ["Zr", 0.1425, 0.2103, 0.7292], ["O", 0.8081, 0.5373, 0.9053], ["O", 0.5458, 0.6539, 0.7019], ["O", 0.0873, 0.335, 0.8474], ["Zr", 0.975, 0.3819, 0.7112], ["Zr", 0.7653, 0.7566, 0.9351], ["O", 0.2239, 0.6413, 0.855], ["Al", 0.1583, 0.4714, 0.6541], ["O", 0.3645, 0.5033, 0.8402], ["O", 0.3183, 0.1456, 0.9589], ["N", 0.001, 0.4822, 0.6441], ["O", 0.9212, 0.2151, 0.7882], ["Al", 0.7646, 0.8724, 0.8777], ["O", 0.6569, 0.4797, 0.6882], ["O", 0.4096, 0.1779, 0.8206], ["N", 0.0633, 0.048, 0.8074], ["Zr", 0.2151, 0.5814, 0.9312], ["O", 0.6938, 0.8833, 0.9118], ["O", 0.8305, 0.6443, 0.9614], ["Zr", 0.6492, 0.0759, 0.8455]]}, "definitions": "The barrier for holes is the channel's valence edge less the insulator's, and that for electrons is the insulator's conduction edge less the channel's. By our own rule, the glass's valence edge passes over one filled level for every 20 anions, which in oxides usually puts it 0.2 to 0.7 eV under the highest, and with nitrogen can put it further. Its conduction edge passes over up to as many empty levels that are spread over fewer than ten atoms.", "run_times": ["r²SCAN and HSE06 on the channel's crystal (4 atoms): 11 s on 16 vCPUs (Intel Xeon).", "melt, quench and vibrations of the glass with PET-MAD, 6 runs (107 atoms): 2,417 to 2,640 s each on 4 vCPUs (AMD EPYC).", "r²SCAN relaxation of the glass in the DFT code, 6 runs (107 atoms): 113 to 660 s each on 16 vCPUs (AMD EPYC, Intel Xeon).", "levels of the glass in the DFT code, once with HSE06 and twice with dielectric-dependent PBE0, 6 runs (107 atoms): 195 to 396 s each on 16 vCPUs (AMD EPYC).", "melt and quench of the insulator on the channel with PET-MAD, 10 runs (291 atoms): 698 to 1,657 s each on 16 vCPUs (AMD EPYC, Intel Xeon).", "r²SCAN relaxation of the stack in the DFT code, 10 runs (381 atoms): 311 to 2,048 s each on 16 vCPUs (AMD EPYC, Intel Xeon)."]}